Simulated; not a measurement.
{"formula": "Cd2ZnS3", "space_group": "Imm2", "property": "Raman spectrum", "method": {"name": "harmonic modes at Γ, from force constants, Born charges and Raman tensors by perturbation theory in r²SCAN, with Placzek's formula for a powder's areas at 532 nm and 300 K, off resonance", "program": "The DFT code, with our own scripts for the modes, their symmetries and their areas", "known_error": "In our tests on 40 insulators, half of 110 measured Raman lines were met within 1.4%, and nine in ten within 7%; the line of largest area was the one that is measured strongest in 8 of 10 crystals (whose spectra we took from memory), and no efficiency was set against a measured one."}, "notes": ["Strongest means of largest area. Widths aren't calculated, and a narrow line may stand taller.", "Only a few kinds of bond are examined in naming a mode's motion, so it may also stretch others.", "Stability away from Γ wasn't calculated.", "The remaining notes are on the crystal's structure and ground state.", "The gap in r²SCAN is typically 20 to 30% too narrow, by our tests."], "caution": "Some of these results are doubtful; see the notes after them.", "structure": {"cell": {"a": 4.013, "b": 12.119, "c": 5.743}, "sites": [["Cd", "4d", 0, 0.3368, 0], ["Zn", "2a", 0, 0, 0.0013], ["S", "2b", 0, 0.5, 0.7219], ["S", "4d", 0, 0.1578, 0.7689]], "relaxed_in": "r²SCAN", "starting_structure": "a calculated one from the Alexandria database"}, "values": {"lines_allowed_by_symmetry": 15, "strongest_line_cm-1": 296, "strongest_line_percent_of_area": 20, "strongest_line_efficiency_1e-9_per_cm_per_sr": 66, "total_efficiency_1e-9_per_cm_per_sr": 320, "lines": [{"frequency_cm-1": 52, "symmetry": "A2", "area_percent_of_strongest": 5, "kinetic_energy_and_motion": "Cd 87%"}, {"frequency_cm-1": 71, "symmetry": "B1", "area_percent_of_strongest": 76, "kinetic_energy_and_motion": "Zn 59%, Cd 24%, S 17%"}, {"frequency_cm-1": 83, "symmetry": "A1", "area_percent_of_strongest": 13, "kinetic_energy_and_motion": "Cd 80%"}, {"frequency_cm-1": 91, "symmetry": "B2", "area_percent_of_strongest": 45, "kinetic_energy_and_motion": "Cd 68%, Zn 22%"}, {"frequency_cm-1": 151, "symmetry": "B2", "area_percent_of_strongest": 11, "kinetic_energy_and_motion": "Cd 57%, Zn 37%"}, {"frequency_cm-1": 157, "symmetry": "A1", "area_percent_of_strongest": 20, "kinetic_energy_and_motion": "Zn 52%, Cd 43%"}, {"frequency_cm-1": 235, "symmetry": "B1", "area_percent_of_strongest": 54, "kinetic_energy_and_motion": "S 74%"}, {"frequency_cm-1": 244, "symmetry": "A1", "area_percent_of_strongest": 34, "kinetic_energy_and_motion": "S 74%"}, {"frequency_cm-1": 245, "symmetry": "B2", "area_percent_of_strongest": 35, "kinetic_energy_and_motion": "S 73%, Zn 15%"}, {"frequency_cm-1": 262, "symmetry": "A2", "area_percent_of_strongest": 2, "kinetic_energy_and_motion": "S 87%"}, {"frequency_cm-1": 268, "symmetry": "B1", "area_percent_of_strongest": 8, "kinetic_energy_and_motion": "S 84%; stretches Zn–S"}, {"frequency_cm-1": 273, "symmetry": "B2", "area_percent_of_strongest": 3, "kinetic_energy_and_motion": "S 98%"}, {"frequency_cm-1": 296, "symmetry": "A1", "area_percent_of_strongest": 100, "kinetic_energy_and_motion": "S 95%"}, {"frequency_cm-1": 310, "symmetry": "A1", "area_percent_of_strongest": 48, "kinetic_energy_and_motion": "S 93%; stretches Zn–S"}, {"frequency_cm-1": 313, "symmetry": "B2", "area_percent_of_strongest": 37, "kinetic_energy_and_motion": "S 89%; stretches Zn–S"}], "optical_modes_by_where_symmetry_allows_them": {"Raman": "2A2", "Raman and infrared": "5A1 + 3B1 + 5B2"}, "mean_electronic_permittivity": 5.51}, "ground_state": {"method": "r²SCAN", "program": "dft", "energy_above_hull_meV_per_atom": 12, "magnetic_order": "none"}, "notes_on_the_results": {"notes": ["The line at 71 cm⁻¹ is 76% as strong as the strongest, so the calculation's error could make them change places.", "In the vibration at 296 cm⁻¹, with the largest move of an atom taken as 0.1 Å, the first-order changes of length include +0.02 to +0.06 Å for Zn–S (2.33 to 2.37 Å long, and changing most at 2.37) and −0.07 to +0.04 Å for Cd–S (2.53 to 2.54 Å long).", "With a least direct gap of only 1.77 eV in r²SCAN, the Raman strengths are rough, and in our test a gap of 1.2 eV gave ZnO the wrong strongest line. They grow fast as a gap narrows, so any error in the gap shows in them, and a laser of 2.33 eV that is near the real gap, or above it, gives other strengths, by resonance.", "Polar modes are given at their transverse frequencies, with only the Raman area that is scattered within about 15 cm⁻¹ of those. Their longitudinal and oblique waves scatter at other frequencies, up to 325 cm⁻¹, and are left out of the lines, the total and the shares."]}, "run_times": {"this_property": ["r²SCAN DFPT Γ-point phonons, permittivity and Born charges with their ground state (6 atoms, 120 k-points, 540-point k-mesh for the density and further k-points of its own for the field's response): 2.2 min on 4 vCPUs (Intel Xeon 6975P-C).", "r²SCAN DFPT Raman tensors and χ⁽²⁾ with their ground state (6 atoms, 72 k-points, 576-point k-mesh for the density and further k-points of its own for the field's response): 3.4 min on 16 vCPUs (AMD EPYC).", "Together these used 63 vCPU-minutes."]}}